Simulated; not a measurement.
{"formula": "Cd6GeO8", "space_group": "Fm-3m", "property": "refractive index and optical absorption", "method": {"name": "r²SCAN by independent particles, moved to HSE06's gap, without excitons, local fields, phonons or spin–orbit coupling", "program": "dft", "known_error": "In our tests on 54 crystals with direct gaps over 1.2 eV, it missed the refractive index measured below the gap by 3% on average, while Abbe numbers were about a quarter too high, and absorption near the edge was often only half the measured."}, "notes": ["The onsets share the error of HSE06's gap. In our tests on 31 oxides and halides of Zn, Cd, Ga, In, Ge, Sn or Sb, HSE06's gap was nearly always narrower than the measured one, by 0.55 eV on average.", "The remaining notes are on the crystal's structure and ground state.", "The gap of an oxide of Zn, Cd, In or tetravalent Sn in r²SCAN is often half the real one."], "caution": "Some of these results are doubtful; see the notes after them.", "values": {"refractive_index_at_long_wavelengths": 2.1, "electronic_permittivity": 4.41, "refractive_index_at_589_nm": 2.2, "abbe_number": null, "onset_of_direct_absorption_at_1_per_μm_eV": 2.87, "onset_above_band_gap_eV": 1.44, "onset_of_direct_absorption_at_10_per_μm_eV": 3.45, "direct_absorption_at_589_nm_per_μm": 0.28, "efficiency_of_an_ideal_solar_cell_0.5_μm_thick_by_direct_absorption_percent": 7.4}, "structure": {"cell": {"a": 9.263}, "sites": [["Cd", "24d", 0, 0.25, 0.25], ["Ge", "4a", 0, 0, 0], ["O", "8c", 0.25, 0.25, 0.25], ["O", "24e", 0.2092, 0, 0]], "relaxed_in": "r²SCAN", "starting_structure": "a calculated one from the Alexandria database"}, "ground_state": {"method": "r²SCAN", "program": "dft", "energy_above_hull_meV_per_atom": 22, "magnetic_order": "none"}, "notes_on_the_results": {"notes": ["Every transition is moved up by 0.90 eV, which makes the least direct gap 1.43 eV, as in HSE06. That is also its band gap.", "The transition across r²SCAN's least direct gap, at Γ, is forbidden or nearly so: its Kane energy 2|p|²/m is under 0.01 eV. The first transition at that point whose mean Kane energy is 1 eV or more lies 1.62 eV higher.", "Direct absorption that is under 1 per μm, but can still matter in a thick piece, begins at the least direct gap of 1.43 eV.", "Up to 8 eV, the mean ε₂, smoothed by 0.1 eV, has a peak of 3.3 at 6.0 eV.", "Light of 589 nm lies above the direct gap, so the index there is the real part of a complex one, which we haven't tested and which can change fast with the wavelength. The index rises by 0.0774 from 656 to 486 nm, for an Abbe number of 15.6, which doesn't count, since the crystal absorbs at or near those wavelengths.", "Sunlight (AM1.5G) offers 31.7 mA/cm² above the band gap of 1.43 eV, of which a film 500 nm thick on a mirror, with no reflection at its front, absorbs 7.3. With only the radiative loss of a perfect absorber with that gap, a film's efficiency would be 7.4%. That is as uncertain as the absorption near the edge.", "The shift exceeds the gap that it corrects, so the strength of the absorption near the edge is uncertain."]}, "run_times": {"this_property": ["HSE06 single point (15 atoms, 4×4×4 k-mesh): 14 s on 16 vCPUs (Intel Xeon 6975P-C).", "r²SCAN single point with independent-particle optics (15 atoms, 6×6×6 k-mesh, 135 bands, k·p interpolation between the k-points): 40 s on 4 vCPUs (AMD EPYC).", "r²SCAN single point with independent-particle optics (15 atoms, 6×6×6 k-mesh, 1 k-point for the optics, 20 empty bands): 10 s on 4 vCPUs (AMD EPYC).", "Together these used 7.1 vCPU-minutes."]}}